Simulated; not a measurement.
{"formula": "ScAsO3", "space_group": "C2/c", "property": "lattice thermal conductivity", "of": {"temperature_K": 300}, "method": {"name": "the phonons' Boltzmann equation with three-phonon, four-phonon and isotope scattering, and wave-like tunnelling between branches, on forces from r²SCAN", "program": "The DFT code, phono3py 4.13 and FourPhonon 1.3, with our own scripts for the force constants", "known_error": "In our test of r²SCAN near 300 K on 44 crystals that are bonded in three dimensions, it lay typically 13% above single crystals' measured values and 50% above polycrystals', and one in ten was off by a factor of 2."}, "notes": ["The crystal is taken as perfectly ordered, and any mixing of its elements on one kind of site, as in a solid solution, would usually lower the conductivity, and greatly if their masses differ widely.", "The conductivity is a mean over directions, for the perfect lattice as it is at 0 K, whether or not that survives to this temperature.", "The force constants were fitted to the forces in 70 randomly displaced supercells, with Born charges found by perturbation theory with r²SCAN.", "The strongest bonds set the cubic forces' share, which says little of a loosely held atom.", "The carriers' medians are weighted by the heat that each mode carries, and that of the free path needn't be the product of the other two. These medians follow whichever modes still carry the heat, so more scattering can raise them.", "Branches are counted from the lowest at each wavevector.", "The phonons' mesh has 350 wavevectors, and a listed mode's share of the heat is that of all its equivalent wavevectors together. The modes nearest Γ also stand for the longer waves that the mesh misses, so their shares, and those of the lowest frequencies, depend on the mesh.", "Tunnelling between branches is in the conductivity, and is left out of the shares of the heat and of the medians.", "An element's sites are numbered in the order in which the structure lists them.", "Wavevectors q are in the reciprocal axes of the conventional cell.", "The remaining notes are on the crystal's structure and ground state.", "The gap in r²SCAN is typically 20 to 30% too narrow, by our tests."], "caution": "The crystal's structure or ground state is in some doubt; see the notes after the results.", "structure": {"cell": {"a": 9.754, "b": 5.909, "c": 9.91, "beta": 106.75}, "sites": [["Sc", "4c", 0.25, 0.25, 0], ["Sc", "4e", 0, 0.2393, 0.25], ["As", "8f", 0.1546, 0.3842, 0.656], ["O", "8f", 0.089, 0.334, 0.0922], ["O", "8f", 0.1563, 0.4682, 0.8297], ["O", "8f", 0.1682, 0.0322, 0.3554]], "relaxed_in": "r²SCAN", "starting_structure": "a guess, made by putting other elements into another crystal's structure, and relaxing or resizing it with learned potentials"}, "values": {"conductivity_W_per_m_K": 5.4, "conductivity_by_axis_W_per_m_K": {"a": 6.2, "b": 3.8, "c": 6.6}, "principal_conductivities_W_per_m_K": [3.8, 5.7, 6.8], "isotopically_pure_conductivity_W_per_m_K": 5.4, "conductivity_in_100_nm_grains_W_per_m_K": 3.5, "conductivity_by_axis_within_one_100_nm_grain_W_per_m_K": {"a": 3.9, "b": 2.7, "c": 4.2}, "frequency_below_which_heat_is_carried_in_100_nm_grains_cm-1": {"50%": 76, "90%": 232}, "percent_of_heat_by_the_lowest_three_branches_in_100_nm_grains": 63, "lattice_thermal_diffusivity_mm2_per_s": 2.3, "isochoric_heat_capacity_MJ_per_m3_K": 2.33, "heat_carriers": {"median_free_path_nm": 51, "median_speed_km_per_s": 3.0, "median_lifetime_ps": 13, "percent_of_heat_capacity_that_carries_half_the_heat": 0.59}, "frequency_below_which_heat_is_carried_cm-1": {"50%": 57, "90%": 151}, "percent_of_heat_by_frequency_cm-1": {"0 to 50": 41, "50 to 100": 40, "100 to 150": 9, "150 to 200": 2, "200 to 250": 2, "250 to 300": 1, "over 300": 5}, "percent_of_heat_by_branch": {"1": 21, "2": 28, "3": 27, "4": 4, "5": 5, "6": 2, "7 to 60": 14}, "modes_that_carry_the_most_heat": [{"branch": 3, "at": "q = (0, 0, 1/5)", "equivalent_wavevectors": 2, "frequency_cm-1": 47, "speed_km_per_s": 6.5, "lifetime_ps": 41, "percent_of_heat": 4.9}, {"branch": 3, "at": "q = (1/5, 0, 0)", "equivalent_wavevectors": 2, "frequency_cm-1": 45, "speed_km_per_s": 6.0, "lifetime_ps": 44, "percent_of_heat": 4.6}, {"branch": 2, "at": "q = (1/5, 0, −1/5)", "equivalent_wavevectors": 2, "frequency_cm-1": 30, "speed_km_per_s": 3.4, "lifetime_ps": 97, "percent_of_heat": 3.4}, {"branch": 3, "at": "q = (1/5, 0, −1/5)", "equivalent_wavevectors": 2, "frequency_cm-1": 55, "speed_km_per_s": 5.8, "lifetime_ps": 25, "percent_of_heat": 2.5}, {"branch": 2, "at": "q = (0, 0, 1/5)", "equivalent_wavevectors": 2, "frequency_cm-1": 26, "speed_km_per_s": 3.6, "lifetime_ps": 62, "percent_of_heat": 2.3}, {"branch": 1, "at": "q = (1/5, 1/7, 0)", "equivalent_wavevectors": 4, "frequency_cm-1": 32, "speed_km_per_s": 3.0, "lifetime_ps": 46, "percent_of_heat": 2.2}, {"branch": 3, "at": "q = (1/5, 1/7, −1/5)", "equivalent_wavevectors": 4, "frequency_cm-1": 65, "speed_km_per_s": 5.1, "lifetime_ps": 16, "percent_of_heat": 2.1}, {"branch": 1, "at": "q = (0, 1/7, 1/5)", "equivalent_wavevectors": 4, "frequency_cm-1": 32, "speed_km_per_s": 2.9, "lifetime_ps": 43, "percent_of_heat": 2.0}], "heat_capacity_weighted_anharmonic_linewidth_percent_of_frequency": 1.8, "cubic_forces_at_classical_thermal_displacements_percent_of_harmonic": 14, "four_phonon_percent_of_heat_carrying_phonons_scattering": 4, "tunnelling_percent_of_conductivity": 6}, "ground_state": {"method": "r²SCAN", "program": "dft", "energy_above_hull_meV_per_atom": 34, "magnetic_order": "none"}, "notes_on_the_results": {"notes": ["The direction of the lowest principal value lies along b.", "The conductivity would be 4% higher without four-phonon scattering, and unchanged in the relaxation-time approximation.", "Our own correction for the longest sound waves, which phono3py's mesh samples poorly, gives 16% of the conductivity.", "The grains' walls are taken to scatter every phonon. The conductivity in grains includes 0.33 W/(m K) of tunnelling, which was calculated again with the walls' scattering added to the modes' widths. The values by axis within one grain include tunnelling.", "Tunnelling isn't calculated again for the mean values without four-phonon scattering and with one isotope of each element, but is held at 0.33 W/(m K).", "By the fitted force constants, the lowest optical mode at Γ is 85 cm⁻¹, with 55% of its kinetic energy on As, 27% on O (11% on O3) and 18% on Sc (18% on Sc2); and the lowest mode of the waves that double the cell, at q = (0, 0, 1/2), is 54 cm⁻¹, with 51% of its kinetic energy on As, 30% on O (11% on O3) and 19% on Sc (10% on Sc2). A mode can be low because its atoms are heavy, so these shares needn't show which atom is held most loosely.", "A separate calculation of its harmonic spectrum, by frozen waves, found no imaginary mode at its own wavevectors.", "The remaining notes are on the crystal's structure and ground state.", "Another structure of this formula, one from Alexandria in space group R3m, lies 5 meV per atom below the crystal."]}, "run_times": {"this_property": ["Drawing of randomly displaced supercells: 3 s on 4 vCPUs (AMD EPYC).", "r²SCAN single point, 74 runs: from 7 s (60 atoms, 2×2×2 k-mesh) to 38 s (100 atoms, 6 k-points) on 16 vCPUs, summing to 21 min.", "r²SCAN DFPT permittivity and Born charges with their ground state (20 atoms, 32 k-points, further k-points of its own for the field's response): 38 s on 16 vCPUs (Intel Xeon).", "phono3py and FourPhonon, phonon Boltzmann transport with three-phonon scattering and randomly sampled four-phonon processes, after a fit of force constants to given forces (20 atoms, 350 three-phonon q-points): 6.2 min on 16 vCPUs (AMD EPYC).", "Together these used 7.3 vCPU-hours."]}}